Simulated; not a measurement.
{"capacitor": "A film of tetragonal (P4mm) KNbO₃ (001), 16 cation planes thick, ending in NbO₂ below and KO above, at the polar bulk's lattice, between Ir(001) electrodes", "model": "It's a periodic stack at 0 K, which starts as one domain with abrupt, coherent interfaces, though the search may move their outermost anions. One slab of the electrode joins the film's top to the next image's bottom, which shorts the capacitor. The cell's area is 15.8 Å², each plane has 1 of the film's cations, and the electrodes are strained onto it. All but three planes at each face of the film move sideways as one, so in its middle the octahedra can't tilt, nor the film polarise in its plane. Each electrode is centred on the fourfold axis of a simple perovskite's cell, and the stack is held to whatever symmetry it has.", "method": "Plane-wave PAW DFT in VASP 6.6.1 at 520 eV, with 9 irreducible k-points, Gaussian smearing of 0.15 eV and no spin. For each face the learned potential PET-MAD proposed structures, from the registries that keep a simple perovskite's fourfold axis, at one orientation of the electrode. The whole stack's atoms and its third cell vector were then relaxed in r²SCAN+rVV10, with PET-MAD proposing the steps. Every other method is a single point on that structure. A barrier is the distance from the Fermi level to the film's band edge, extrapolated to its outermost cations along the straight line of the electrostatic potential at its middle's atoms, whose slope is the field. In a polar (001) fluorite that line is fitted with a tail from each face, which falls to 31% a plane, so its field is the one that the middle would have without the faces' distortions. r²SCAN+rVV10's edges are those of a crystal that repeats the film's middle, on a Γ-centred mesh and without spin–orbit coupling. Each other method's edges are those, moved by its difference from r²SCAN+rVV10 in the bulk. r²SCAN+rVV10, PBEsol, LDA and RPBE, whose gaps are too small, are each self-consistent in the whole stack, as is TASK, whose gap is wider. The values with HSE06's edges keep r²SCAN+rVV10's potential and Fermi level in the stack. The polarisation is the Berry phase of the crystal that repeats the middle, and the displacement field adds the electrons' response to the film's field, by PBEsol's optical permittivity. A layer's offset is null where it lacks a fifth or more of the bulk's anions. A contact is a pair within 1.2 times the sum of its covalent radii, and isn't a bond where anions lie between two metals.", "known_errors": "These ideal interfaces miss our marks against measured ones, which are rough, oxidised and full of defects. Our 52 barriers with HSE06's edges are a mean of 0.6 eV (28%) off, counting three that we couldn't calculate as wholly wrong, and their changes between electrodes 0.47 eV (94%), with 71% of signs right. In GaN the Fermi level always came out too near the valence band, by up to 1.2 eV. In our own tests, HSE06 in the whole stack differed from its edges alone by a mean of 0.15 eV, and by up to 0.7 (25%). An electrode twice as thick moved two stacks' barriers by up to 0.07 eV (3%), and Quantum ESPRESSO matched VASP's PBEsol barriers to a mean of 0.01 eV (under 1%). The barriers' changes on switching also miss our mark. Eight are a mean of 0.7 eV (130%) from measured ones, which is worse than guessing no change. SrRuO₃'s screening length on BaTiO₃ is 2.1 and 3.4 times two measured ones. An electrode twice as thick moved two stacks' changes by 0.05 eV (14 and 10%). Faces of nearly the same energy can have very different barriers, and the search can miss a lower one. Between HfO₂, Hf₀.₅Zr₀.₅O₂ and ZrO₂ on one electrode, beyond the usual shift between those films, 30% of the barriers differed by over 0.25 eV (14% of their mean), and the worst by 2.5 eV, which can reverse the change on switching. So such a difference may come from the face that was found, and not from the film or electrode.", "numerical_checks": {"polarised_upwards": "The relaxation took 6 DFT points, and left a largest force of 0.027 eV/Å. A single point with spin ended with no moment over 0.05 µB. A finer k-mesh moves PBEsol's barriers by up to 0.095 eV (6.1% of its gap), and the voltage across the film from -0.234 to -0.146 V (by 38%).", "polarised_downwards": "The relaxation took 9 DFT points, and left a largest force of 0.025 eV/Å. A single point with spin ended with no moment over 0.05 µB. A finer k-mesh moves PBEsol's barriers by up to 0.094 eV (6.0% of its gap), and the voltage across the film from -0.269 to -0.180 V (by 33%)."}, "doubts": ["Some of these results are doubtful; see the notes after them."], "the_film's_bulk": {"lattice": "stress-free", "atoms_in_its_cell": 5, "that_cell's_r²SCAN+rVV10_edges_A": [3.97, 3.97, 4.063], "angles_deg": [90.0, 90.0, 90.0], "gaps_eV": {"r²SCAN+rVV10": 1.98, "PBEsol": 1.55, "LDA": 1.53, "RPBE": 1.64, "TASK": 2.44, "HSE06": 2.91}, "the_polar_phase's_r²SCAN+rVV10_polarisation_across_the_film_uC_per_cm2": 37.8, "its_PBEsol_optical_permittivity": 5.02}, "the_electrodes": {"crystal": "fcc Ir", "face": "Ir(001)", "r²SCAN+rVV10_bulk_a_b_c_A": [3.847, 3.847, 3.847], "principal_strains_to_fit_the_film_percent": [3.2, 3.2], "atomic_planes": 5, "atoms_in_its_first_plane": {"Ir": 2}}, "polarised_upwards": {"outcome": "It stays polar, with 92% of the bulk's polarisation across its middle.", "between_the_outermost_cation_planes_A": 30.01, "barriers_at_the_bottom_and_top_eV": {"HSE06's edges on r²SCAN+rVV10's line-up": {"for_electrons": [0.47, 0.24], "for_holes": [2.44, 2.67]}, "r²SCAN+rVV10": {"for_electrons": [0.24, 0.01], "for_holes": [1.74, 1.97]}, "PBEsol": {"for_electrons": [0.12, -0.12], "for_holes": [1.43, 1.67]}, "LDA": {"for_electrons": [0.12, -0.11], "for_holes": [1.41, 1.64]}, "RPBE": {"for_electrons": [0.16, -0.07], "for_holes": [1.48, 1.71]}, "TASK": {"for_electrons": [0.39, 0.16], "for_holes": [2.06, 2.28]}, "PBEsol_on_a_finer_k-mesh": {"for_electrons": [0.12, -0.02], "for_holes": [1.43, 1.57]}}, "upward_field_in_the_film_MV_per_cm": {"r²SCAN+rVV10": -0.8, "PBEsol": -0.8, "LDA": -0.8, "RPBE": -0.8, "TASK": -0.8}, "r²SCAN+rVV10_in_the_middle": {"upward_polarisation_of_its_structure_at_no_field_uC_per_cm2": 34.8, "upward_displacement_field_uC_per_cm2": 34.5, "strain_across_the_film_percent": -0.3}, "r²SCAN+rVV10_cation_planes_from_the_bottom": {"height_A": [0.0, 2.04, 4.07, 6.04, 8.12, 10.09, 12.17, 14.13, 16.22, 18.18, 20.27, 22.23, 24.32, 26.26, 28.39, 30.01], "cations'_offset_above_their_layer's_anions_A": [0.02, 0.14, 0.14, 0.1, 0.15, 0.09, 0.15, 0.09, 0.15, 0.09, 0.15, 0.09, 0.15, 0.07, 0.18, -0.25], "that_offset_in_the_bulk_A": [0.16, 0.11, 0.16, 0.11, 0.16, 0.11, 0.16, 0.11, 0.16, 0.11, 0.16, 0.11, 0.16, 0.11, 0.16, 0.11], "states_at_the_Fermi_level_per_eV_and_cation": [0.21, 0.0033, 0.0052, 8.6e-05, 0.00044, 4.7e-06, 5e-05, 6.6e-07, 4.9e-05, 1.6e-06, 0.00042, 1.4e-05, 0.0041, 0.00031, 0.064, 0.049], "cations'_mean_Bader_charge_e": [2.56, 0.83, 2.84, 0.83, 2.85, 0.83, 2.85, 0.83, 2.85, 0.83, 2.85, 0.83, 2.85, 0.83, 2.8, 0.78]}, "r²SCAN+rVV10_interfaces": {"bottom": {"outermost_cations_to_the_electrode's_first_plane_A": 2.11, "that_plane's_buckling_A": 0.01, "outermost_non-metals'_heights_beyond_those_cations_A": {"O": [0.02, 0.03]}, "contacts_from_the_film_to_the_electrode": [{"pair": "O–Ir", "per_nm2": 12.7, "shortest_and_mean_A": [2.09, 2.09]}, {"pair": "Nb–Ir", "per_nm2": 25.4, "shortest_and_mean_A": [2.89, 2.9]}], "Bader_charge_of_the_electrode's_nearer_half_e_per_nm2": 0.17, "outermost_non-metals'_mean_Bader_charges_e": {"O": -1.14}, "search": "Of 4 structures relaxed on PET-MAD, no other was distinct and low enough to try in DFT."}, "top": {"outermost_cations_to_the_electrode's_first_plane_A": 2.64, "that_plane's_buckling_A": 0.25, "outermost_non-metals'_heights_beyond_those_cations_A": {"O": [0.25]}, "contacts_from_the_film_to_the_electrode": [{"pair": "O–Ir", "per_nm2": 6.3, "shortest_and_mean_A": [2.27, 2.27]}, {"pair": "K–Ir", "per_nm2": 31.7, "shortest_and_mean_A": [2.77, 3.57]}], "Bader_charge_of_the_electrode's_nearer_half_e_per_nm2": 0.49, "outermost_non-metals'_mean_Bader_charges_e": {"O": -1.11}, "search": "Of 4 structures relaxed on PET-MAD, no other was distinct and low enough to try in DFT."}}, "r²SCAN+rVV10_structure": {"formula": "Nb8O24K8Ir10", "cell_A": [[3.97, 0.0, 0.0], [0.0, 3.97, 0.0], [0.0, -1.985, 42.203]], "atoms_x_y_z_A": "Ir 1.98 1.98 -3.99; Ir 0.00 0.00 -3.94; Ir 0.00 1.98 -2.12; Ir 1.98 0.00 -2.10; O 0.00 1.98 -0.03; O 1.98 0.00 -0.02; Nb 1.98 1.98 0.00; O 1.98 1.98 1.90; K 0.00 0.00 2.04; O 0.00 1.98 3.93; O 1.98 0.00 3.94; Nb 1.98 1.98 4.07; O 1.98 1.98 5.94; K 0.00 0.00 6.04; O 1.98 0.00 7.98; O 0.00 1.98 7.98; Nb 1.98 1.98 8.12; O 1.98 1.98 9.99; K 0.00 0.00 10.09; O 1.98 0.00 12.03; O 0.00 1.98 12.03; Nb 1.98 1.98 12.17; O 1.98 1.98 14.04; K 0.00 0.00 14.13; O 1.98 0.00 16.07; O 0.00 1.98 16.07; Nb 1.98 1.98 16.22; O 1.98 1.98 18.09; K 0.00 0.00 18.18; O 1.98 0.00 20.12; O 0.00 1.98 20.12; Nb 1.98 1.98 20.27; O 1.98 1.98 22.14; K 0.00 0.00 22.23; O 1.98 0.00 24.18; O 0.00 1.98 24.18; Nb 1.98 1.98 24.32; O 1.98 1.98 26.19; K 0.00 0.00 26.26; O 1.98 0.00 28.21; O 0.00 1.98 28.21; Nb 1.98 1.98 28.39; K 0.00 0.00 30.01; O 1.98 1.98 30.26; Ir 1.98 1.98 32.53; Ir 0.00 0.00 32.78; Ir 0.00 1.98 34.44; Ir 1.98 0.00 34.45; Ir 1.98 1.98 36.35; Ir 0.00 0.00 36.37"}}, "polarised_downwards": {"outcome": "Its polarisation reversed.", "between_the_outermost_cation_planes_A": 30.03, "barriers_at_the_bottom_and_top_eV": {"HSE06's edges on r²SCAN+rVV10's line-up": {"for_electrons": [0.46, 0.17], "for_holes": [2.46, 2.74]}, "r²SCAN+rVV10": {"for_electrons": [0.23, -0.05], "for_holes": [1.75, 2.04]}, "PBEsol": {"for_electrons": [0.11, -0.16], "for_holes": [1.44, 1.71]}, "LDA": {"for_electrons": [0.11, -0.17], "for_holes": [1.42, 1.7]}, "RPBE": {"for_electrons": [0.15, -0.14], "for_holes": [1.5, 1.78]}, "TASK": {"for_electrons": [0.38, 0.09], "for_holes": [2.06, 2.35]}, "PBEsol_on_a_finer_k-mesh": {"for_electrons": [0.12, -0.06], "for_holes": [1.43, 1.61]}}, "upward_field_in_the_film_MV_per_cm": {"r²SCAN+rVV10": -1.0, "PBEsol": -0.9, "LDA": -0.9, "RPBE": -0.9, "TASK": -1.0}, "r²SCAN+rVV10_in_the_middle": {"upward_polarisation_of_its_structure_at_no_field_uC_per_cm2": 35.1, "upward_displacement_field_uC_per_cm2": 34.7, "strain_across_the_film_percent": -0.2}, "r²SCAN+rVV10_cation_planes_from_the_bottom": {"height_A": [0.0, 2.04, 4.08, 6.05, 8.13, 10.09, 12.19, 14.15, 16.24, 18.2, 20.29, 22.25, 24.34, 26.28, 28.4, 30.03], "cations'_offset_above_their_layer's_anions_A": [0.02, 0.15, 0.14, 0.1, 0.15, 0.09, 0.15, 0.09, 0.15, 0.09, 0.15, 0.09, 0.15, 0.07, 0.18, -0.25], "that_offset_in_the_bulk_A": [-0.16, -0.11, -0.16, -0.11, -0.16, -0.11, -0.16, -0.11, -0.16, -0.11, -0.16, -0.11, -0.16, -0.11, -0.16, -0.11], "states_at_the_Fermi_level_per_eV_and_cation": [0.22, 0.0033, 0.0052, 8.7e-05, 0.00044, 4.8e-06, 5.6e-05, 8.4e-07, 6.7e-05, 2.3e-06, 0.0005, 1.8e-05, 0.0046, 0.00038, 0.075, 0.05], "cations'_mean_Bader_charge_e": [2.56, 0.83, 2.85, 0.83, 2.85, 0.83, 2.85, 0.83, 2.85, 0.83, 2.85, 0.83, 2.85, 0.83, 2.8, 0.78]}, "r²SCAN+rVV10_interfaces": {"bottom": {"outermost_cations_to_the_electrode's_first_plane_A": 2.11, "that_plane's_buckling_A": 0.01, "outermost_non-metals'_heights_beyond_those_cations_A": {"O": [0.02, 0.03]}, "contacts_from_the_film_to_the_electrode": [{"pair": "O–Ir", "per_nm2": 12.7, "shortest_and_mean_A": [2.09, 2.09]}, {"pair": "Nb–Ir", "per_nm2": 25.4, "shortest_and_mean_A": [2.89, 2.9]}], "Bader_charge_of_the_electrode's_nearer_half_e_per_nm2": 0.18, "outermost_non-metals'_mean_Bader_charges_e": {"O": -1.14}, "search": "Of 4 structures relaxed on PET-MAD, no other was distinct and low enough to try in DFT."}, "top": {"outermost_cations_to_the_electrode's_first_plane_A": 2.63, "that_plane's_buckling_A": 0.25, "outermost_non-metals'_heights_beyond_those_cations_A": {"O": [0.25]}, "contacts_from_the_film_to_the_electrode": [{"pair": "O–Ir", "per_nm2": 6.3, "shortest_and_mean_A": [2.26, 2.26]}, {"pair": "K–Ir", "per_nm2": 31.7, "shortest_and_mean_A": [2.76, 3.56]}], "Bader_charge_of_the_electrode's_nearer_half_e_per_nm2": 0.49, "outermost_non-metals'_mean_Bader_charges_e": {"O": -1.11}, "search": "Of 4 structures relaxed on PET-MAD, no other was distinct and low enough to try in DFT."}}, "r²SCAN+rVV10_structure": {"formula": "K8O24Nb8Ir10", "cell_A": [[3.97, 0.0, 0.0], [0.0, 3.97, 0.0], [0.0, -1.985, 42.207]], "atoms_x_y_z_A": "Ir 1.98 0.00 -5.85; Ir 0.00 1.98 -5.83; Ir 1.98 1.98 -3.98; Ir 0.00 0.00 -3.94; Ir 0.00 1.98 -2.11; Ir 1.98 0.00 -2.10; O 0.00 1.98 -0.03; O 1.98 0.00 -0.02; Nb 1.98 1.98 0.00; O 1.98 1.98 1.90; K 0.00 0.00 2.04; O 1.98 0.00 3.93; O 0.00 1.98 3.93; Nb 1.98 1.98 4.08; O 1.98 1.98 5.95; K 0.00 0.00 6.05; O 1.98 0.00 7.98; O 0.00 1.98 7.98; Nb 1.98 1.98 8.13; O 1.98 1.98 10.00; K 0.00 0.00 10.09; O 1.98 0.00 12.04; O 0.00 1.98 12.04; Nb 1.98 1.98 12.19; O 1.98 1.98 14.06; K 0.00 0.00 14.15; O 1.98 0.00 16.09; O 0.00 1.98 16.09; Nb 1.98 1.98 16.24; O 1.98 1.98 18.11; K 0.00 0.00 18.20; O 1.98 0.00 20.15; O 0.00 1.98 20.15; Nb 1.98 1.98 20.29; O 1.98 1.98 22.16; K 0.00 0.00 22.25; O 1.98 0.00 24.20; O 0.00 1.98 24.20; Nb 1.98 1.98 24.34; O 1.98 1.98 26.21; K 0.00 0.00 26.28; O 1.98 0.00 28.23; O 0.00 1.98 28.23; Nb 1.98 1.98 28.40; K 0.00 0.00 30.03; O 1.98 1.98 30.28; Ir 1.98 1.98 32.54; Ir 0.00 0.00 32.79; Ir 0.00 1.98 34.45; Ir 1.98 0.00 34.46"}}, "notes_on_the_results": {"doubts": ["With the film polarised upwards, a finer k-mesh moves PBEsol's barriers by up to 0.095 eV (6.1% of its gap), and the voltage across the film from -0.234 to -0.146 V (by 38%).", "With the film polarised upwards, in r²SCAN+rVV10 a band edge at a face is within 0.3 eV of the Fermi level or past it, so carriers may spill into the film and screen it more than they would with the true gap.", "With the film polarised downwards, it didn't keep its starting state throughout. Its polarisation reversed.", "With the film polarised downwards, a finer k-mesh moves PBEsol's barriers by up to 0.094 eV (6.0% of its gap), and the voltage across the film from -0.269 to -0.180 V (by 33%).", "With the film polarised downwards, in r²SCAN+rVV10 a band edge at a face is within 0.3 eV of the Fermi level or past it, so carriers may spill into the film and screen it more than they would with the true gap."]}, "run_times": ["r²SCAN+rVV10 relaxation of the film's bulk crystal in VASP (5 atoms): 540 s on 32 vCPUs (AMD EPYC).", "r²SCAN+rVV10, PBEsol, LDA, RPBE, TASK band edges of the film's bulk crystal in VASP (5 atoms): 44 s on 32 vCPUs (AMD EPYC).", "HSE06 band edges of the film's bulk crystal in VASP (5 atoms): 736 s on 32 vCPUs (AMD EPYC).", "r²SCAN+rVV10 Berry phases and PBEsol optical permittivity of the film's bulk crystal in VASP (5 atoms): 486 s on 32 vCPUs (AMD EPYC).", "r²SCAN+rVV10 relaxation of an electrode's bulk crystal in VASP (4 atoms): 359 s on 16 vCPUs (AMD EPYC).", "search for an interface's structure with the learned potential PET-MAD, 4 runs (27 to 28 atoms): 27 to 32 s each on 8 vCPUs (AMD EPYC).", "first relaxation of a capacitor with the learned potential PET-MAD, 2 runs (50 atoms): 10 to 13 s each on 8 vCPUs (Intel Xeon).", "r²SCAN+rVV10 relaxation of a capacitor in VASP, with steps from PET-MAD, 2 runs (50 atoms): 1,806 to 2,892 s each on 32 vCPUs (AMD EPYC).", "r²SCAN+rVV10 single point of a capacitor in VASP, with Bader charges by critic2, 2 runs (50 atoms): 295 to 392 s each on 32 vCPUs (AMD EPYC).", "PBEsol, LDA, RPBE single points of a capacitor in VASP, 2 runs (50 atoms): 518 to 590 s each on 32 vCPUs (AMD EPYC, Intel Xeon).", "PBEsol single point of a capacitor in VASP, 2 runs (50 atoms): 379 to 423 s each on 32 vCPUs (AMD EPYC).", "r²SCAN+rVV10 single point of a capacitor with spin in VASP, 2 runs (50 atoms): 1,135 to 1,358 s each on 32 vCPUs (AMD EPYC, Intel Xeon).", "TASK single point of a capacitor in VASP, 2 runs (50 atoms): 423 to 512 s each on 32 vCPUs (AMD EPYC).", "r²SCAN+rVV10 band edges and Berry phase of a crystal that repeats the film's middle in VASP, 2 runs (5 atoms): 93 to 117 s each on 32 vCPUs (AMD EPYC)."]}